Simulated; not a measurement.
{"formula": "KGaP2S7", "space_group": "C2", "property": "electric field gradients and quadrupole couplings", "method": {"name": "r²SCAN", "program": "dft", "known_error": "In our tests on 74 crystals, 83 quadrupole couplings of various elements lay typically 10% from the measured ones, and within 25% four times in five, though small ones can be far off."}, "notes": ["The gradients are for atoms at rest. Vzz is the tensor's principal value of largest size. A coupling is the size of eQVzz/h, for the isotope's tabulated quadrupole moment Q (Stone, IAEA, INDC(NDS)-0833, 2021). A site's number counts its element's sites in the structure's order.", "The remaining notes are on the crystal's structure and ground state.", "The gap in r²SCAN is typically 20 to 30% too narrow, by our tests."], "values": {"sites": {"K": {"Vzz_1e21_V_per_m2": 1.34, "asymmetry": 0.51, "isotope": "39K", "quadrupole_coupling_size_MHz": 1.95, "highest_NQR_line_MHz": 1.02}, "Ga": {"Vzz_1e21_V_per_m2": -2.13, "asymmetry": 0.16, "Vzz_axis": "at 18° to its shortest bond (to S)", "isotope": "69Ga", "quadrupole_coupling_size_MHz": 8.82, "highest_NQR_line_MHz": 4.43}, "P": {"Vzz_1e21_V_per_m2": 3.24, "asymmetry": 0.25}, "S1": {"Vzz_1e21_V_per_m2": -20.2, "asymmetry": 0.64, "isotope": "33S", "quadrupole_coupling_size_MHz": 33.8, "highest_NQR_line_MHz": 18.0}, "S2": {"Vzz_1e21_V_per_m2": 18.3, "asymmetry": 0.6, "isotope": "33S", "quadrupole_coupling_size_MHz": 30.7, "highest_NQR_line_MHz": 16.2}, "S3": {"Vzz_1e21_V_per_m2": 17.8, "asymmetry": 0.59, "isotope": "33S", "quadrupole_coupling_size_MHz": 29.9, "highest_NQR_line_MHz": 15.8}, "S4": {"Vzz_1e21_V_per_m2": 18.5, "asymmetry": 0.52, "isotope": "33S", "quadrupole_coupling_size_MHz": 31.1, "highest_NQR_line_MHz": 16.2}}}, "structure": {"cell": {"a": 8.603, "b": 9.757, "c": 6.413, "beta": 97.05}, "sites": [["K", "2a", 0, 0, 0], ["Ga", "2b", 0, 0.595, 0.5], ["P", "4c", 0.2025, 0.254, 0.5764], ["S", "2b", 0, 0.1267, 0.5], ["S", "4c", 0.1475, 0.4251, 0.7296], ["S", "4c", 0.1651, 0.6288, 0.2203], ["S", "4c", 0.1841, 0.7734, 0.6782]], "relaxed_in": "r²SCAN", "starting_structure": "a calculated one from the Open Quantum Materials Database"}, "ground_state": {"method": "r²SCAN", "program": "dft", "energy_above_hull_meV_per_atom": 28, "magnetic_order": "none"}, "notes_on_the_results": {"notes": ["By Löwdin's projections, Ga's p orbital along the axis of Vzz holds 0.57 electrons, and the two across it 0.56 each on average. These counts move charge from anions to cations, so they compare only between sites with like neighbours, and to about 0.03 electron. In our tests an imbalance of under 0.2 electron followed the gradient poorly."]}, "run_times": {"this_property": ["r²SCAN single point with electric field gradients (11 atoms, 150 k-points): 32 s on 4 vCPUs (Intel Xeon).", "r²SCAN single point (11 atoms, 150 k-points): 16 s on 4 vCPUs (AMD EPYC).", "Together these used 3.2 vCPU-minutes."]}}